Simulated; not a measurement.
{"formula": "ScPuS3", "space_group": "Pnma", "property": "relaxed structure and formation energy", "method": {"name": "r²SCAN", "program": "dft", "known_error": "On compounds of Pa to Cm in our tests, with or without rVV10, it missed over 50 measured formation enthalpies by 0.07 to 0.08 eV per atom and 147 volumes by 2.2% on average."}, "notes": ["A learned potential took the relaxation's first steps, and DFT finished it. No distortion of lower symmetry was looked for, except any that an order of spins or orbitals brings, so the crystal may be unstable against one.", "The values with spin–orbit coupling rest on a further run, with no atom moved and the spins started along c. All the others leave it out. With Pa to Cm we haven't tested the coupling's effect on the formation energy against measurement, and it can differ much between functionals and between programs.", "The hull is built from a list of measured and predicted phases of these elements, in the same method. Most of those were relaxed by a learned potential and then loosely by DFT, which in a few left the potential's cell as it was.", "In our tests the cohesive energies of 22 transition metals missed by 0.4 eV per atom on average, and a compound carries its elements' errors in proportion.", "In our tests the cohesive energies of Th to Cm missed by up to 1 eV per atom.", "The density takes Pu's mass number as 244.", "A label such as S1 counts that element's sites, in the structure's order.", "A partly filled 5f shell has several states in r²SCAN, and a calculation can end in one that is up to 0.1 eV per atom above the lowest, with another gap and another ranking of the magnetic orders.", "The moments on plutonium are the spins alone, without the orbital moment, which opposes the spin and is usually as large or larger. The real moments on plutonium, and their order, may be quite different, or they may vanish. With five 5f electrons plutonium's real moment is about 1 μB at most, and with six it is zero, so a larger spin here doesn't mean a larger real moment.", "Plutonium has no stable isotope, so this crystal is radioactive.", "With spin–orbit coupling a gap in r²SCAN is usually too narrow, so it needn't be nearer the real one than the gap without.", "r²SCAN can choose the wrong magnetic order, or give one to a crystal that really has none."], "caution": "Some of these results are doubtful; see the notes after them.", "values": {"formation_energy_eV_per_atom": -2.171, "energy_above_hull_meV_per_atom": 11, "cohesive_energy_eV_per_atom": 5.4, "band_gap_eV": 0.46, "gap_is_direct": false, "least_direct_gap_eV": 0.48, "density_g_per_cm3": 5.83, "volume_Å3_per_atom": 21.95, "magnetic_order": "ferromagnetic", "kind_of_order_is_decided_in_this_method": false, "net_moment_μB_per_formula_unit": 5.0, "formation_energy_with_spin_orbit_eV_per_atom": -2.157, "band_gap_with_spin_orbit_eV": 0.36, "dimensions_of_bonding": 3, "is_polar": false, "nearest_neighbours_Å": {"Sc–S": 2.55, "Pu–S": 2.79}, "neighbours": {"Sc": "6 S (4 at 2.55 and 2 at 2.59 Å) [ScS₆ octahedron]", "Pu": "8 S (6 at 2.79 to 2.96 and 2 at 3.38 Å) [1 more S at 3.97 Å]", "S1": "2 Sc at 2.55 Å and 2 Pu at 2.79 and 2.80 Å", "S2": "2 Sc at 2.55 and 2.59 Å and 3 Pu (1 at 2.84, 1 at 2.96 and 1 at 3.38 Å)"}, "shortest_distances_of_other_pairs_Å": {"Sc–Pu": 3.73}, "lowest_mixture_of_other_formulas": [{"formula": "Pu2S3", "space_group": "Pnma", "share_of_atoms": 0.5, "formation_energy_eV_per_atom": -2.167, "structure_is_by_analogy": true}, {"formula": "Sc2S3", "space_group": "Fddd", "share_of_atoms": 0.5, "formation_energy_eV_per_atom": -2.197, "structure_is_from": "the Materials Project"}], "energy_above_that_mixture_meV_per_atom": 11}, "structure": {"cell": {"a": 7.137, "b": 9.53, "c": 6.456}, "sites": [["Sc", "4a", 0, 0, 0], ["Pu", "4c", 0.099, 0.25, 0.4618], ["S", "4c", 0.4577, 0.25, 0.6337], ["S", "8d", 0.1875, 0.5656, 0.6784]], "relaxed_in": "r²SCAN", "before_relaxation": {"source": "a guess, made by putting other elements into another crystal's structure, and relaxing or resizing it with learned potentials", "space_group": "Pnma", "cell": {"a": 7.104, "b": 9.468, "c": 6.439}, "sites": [["Sc", "4a", 0, 0, 0], ["Pu", "4c", 0.0989, 0.25, 0.466], ["S", "4c", 0.4607, 0.25, 0.6329], ["S", "8d", 0.185, 0.5638, 0.6758]]}}, "notes_on_the_results": {"notes": ["Another state ties with parallel spins, which are shown by convention.", "Through its 6 S, Sc shares faces with 2 Pu, edges with 4 Pu, and corners with 6 Sc (Sc–S–Sc 138 to 139°) and 2 Pu. Through its 8 S, Pu shares faces with 2 Sc, edges with 4 Sc and 4 Pu, and corners with 2 Sc and 6 Pu.", "The formation energy is relative to hcp Sc (ferromagnetic in r²SCAN, unlike the real metal; the moments lower that metal by about 40 meV per Sc atom), distorted δ-Pu (not its usual form, antiferromagnetic in r²SCAN, unlike the real metal) and orthorhombic S₈.", "Another structure of this formula, one built by analogy with a form of ScUS₃, in space group Cmcm, lies 3 meV per atom above the crystal, which counts as a tie, and its volume is about 3% smaller.", "The relaxed crystal is itself among the listed phases, one built by analogy with a form of CeScS₃.", "The magnetic order is undecided, since the lowest states are too close to rank with confidence.", "The gap depends on the order: in r²SCAN and on the same k-points, another state, with opposed spins and no net moment, has a gap that is 0.15 eV wider.", "The band gap is indirect, from Γ to the zone-boundary point k = (0, 0, 0.5). Both edges of the gap belong to the majority spin. The least direct gap within one spin lies at Γ. r²SCAN puts the filled 5f levels of plutonium too high and the empty ones too low, so the real gap may be much wider than r²SCAN's. Here k is in the reciprocal axes of the conventional cell.", "Spin–orbit coupling changes the gap by at most a third, and on average narrows the direct gaps by under a third of the least one, so the bands are taken not to be inverted by it."]}, "run_times": {"relaxation_and_ground_state": ["The learned potential PET-OMat, first guess at the structure, which DFT may not use (20 atoms): 9 s on 4 vCPUs (AMD EPYC).", "r²SCAN single point, 3 runs (20 atoms, spin-polarised): from 3.1 min to 4.0 min (both of those: 48 k-points, light settings) on 4 vCPUs (Intel Xeon), summing to 11 min.", "r²SCAN single point, 20 runs (spin-polarised): from 21 s (20 atoms, 54 k-points, light settings) to 21 min (80 atoms, 15 k-points, light settings) on 16 vCPUs, summing to 69 min.", "r²SCAN single point (80 atoms, 24 k-points, spin-polarised): 61 min on 32 vCPUs (Intel Xeon).", "r²SCAN relaxation (20 atoms, 54 k-points, spin-polarised, 7 steps): 7.2 min on 16 vCPUs (Intel Xeon).", "r²SCAN relaxation (80 atoms, 24 k-points, spin-polarised, 8 steps): 2.0 h on 32 vCPUs (AMD EPYC).", "r²SCAN single point, with its SCF unconverged (80 atoms, 24 k-points, spin-polarised): 19 min on 16 vCPUs (Intel Xeon).", "r²SCAN relaxation, with its SCF unconverged (80 atoms, 24 k-points, spin-polarised): 5.7 min on 16 vCPUs (AMD EPYC).", "r²SCAN single point with band energies, 3 runs (20 atoms, spin-polarised): from 22 s (36 k-points, bands at 13 k-points) to 2.3 min (96 k-points, bands at 8 k-points) on 16 vCPUs, summing to 3.6 min.", "r²SCAN+SOC single point with band energies, 2 runs (20 atoms, 36 k-points): 8.1 min (bands at 13 k-points) and 18 min (with a search for the band edges over many further k-points) on 16 vCPUs (Intel Xeon).", "Together these used 131 vCPU-hours."]}}